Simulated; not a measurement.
{"formula": "ZrTiAu4", "space_group": "P4/mmm", "property": "magnetic moments under pressure", "method": {"name": "r²SCAN, from cells of slightly less and more volume with the shape and atoms relaxed, at 0 K", "program": "dft", "known_error": "In our tests of r²SCAN on three strongly magnetic metals, the net moment's fall with pressure was within 12% of the measured one in two of them, but three times too small in YFe₂, and in 29 crystals whose d ln m/d ln V was 1 or more, another meta-GGA found no magnetic order in half, and typically differed by a factor of two in the rest."}, "notes": ["The values leave out spin–orbit coupling.", "The remaining notes are on the crystal's structure and ground state.", "r²SCAN can give a metal moments that are too large, or that the real one lacks, and can choose the wrong order."], "values": {"log_moment_slope_with_log_volume": 1.74, "hydrostatic_bulk_modulus_GPa": 157}, "structure": {"cell": {"a": 3.511, "c": 8.697}, "sites": [["Zr", "1a", 0, 0, 0], ["Ti", "1d", 0.5, 0.5, 0.5], ["Au", "2g", 0, 0, 0.3393], ["Au", "2h", 0.5, 0.5, 0.1734]], "relaxed_in": "r²SCAN", "starting_structure": "a calculated one from the Alexandria database"}, "ground_state": {"method": "r²SCAN", "program": "dft", "energy_above_hull_meV_per_atom": 12, "magnetic_order": "ferromagnetic"}, "notes_on_the_results": {"notes": ["With 2% less and more volume (steps of 0.02 in ln V), and the shape and atoms relaxed, in the same magnetic order, the pressure changes by +3.30 and −2.97 GPa, which is a bulk modulus of 157 GPa. Each 1% of volume changes a by 0.37% and c by 0.26%.", "The integral of the spin density's size, which is 0.22 μB per atom, changes by −3.36% when squeezed and by +3.58% when stretched, so d ln m/d ln V is 1.74. The net moment changes by −0.016 and +0.017 μB per formula unit."]}, "run_times": {"this_property": ["r²SCAN relaxation in a fixed cell, 5 runs (6 atoms, 784 k-points, spin-polarised): from 11 s (2 steps) to 19 s (3 steps) on 16 vCPUs (AMD EPYC), summing to 70 s."]}}